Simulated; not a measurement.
{"material": "GaN with Y on 33.3% of the cation sites, as a (0001) film at -1% biaxial strain", "series": ["GaN with 16 X on cation sites, in a cell of 48 formula units, as a film at -1% strain: the element X changes", "GaN with n Y on cation sites, in a cell of 48 formula units, as a film at -1% strain: the number n changes", "GaN with 16 Y on cation sites, in a cell of 48 formula units, as a film: the strain changes"], "method": "Plane-wave PAW DFT in our DFT code, with static nuclei, in a neutral periodic cell of 48 formula units, Ga32Y16N48. Structures were searched with the learned potential PET-MAD, which also proposed the steps, and relaxed on r²SCAN+rVV10's forces at the k-point (¼, ¼, ¼). Values in r²SCAN, PBEsol and LDA are each relaxed again in that functional, on its own lattice, and HSE06's are single points on the r²SCAN+rVV10 structures. Energies, gaps and charges are taken on four k-points that include Γ, after a search for lower electronic states, which also tries spin in the main method, and in the others if the gap is narrow. A gap is between the last filled and the first empty level there, a defect's included. The smooth cutoff is centred at 570 eV, or 510 eV in HSE06. The film is a bulk cell with no surfaces, whose plane is held at this strain from the same composition's stress-free wurtzite phase (positive is tensile). Its height is free. The cations are in one fixed quasi-random arrangement. Coordinations are Hoppe's effective ones, with their weighted bond lengths. The layered structure is the wurtzite's own cell, relaxed with each column's mean buckling held at zero, so it needn't be a minimum. Two cells' levels are lined up by the mean electrostatic potential at their N atoms. There is no vibrational, surface or interface energy.", "known_errors": ["The checks against measurements give mean differences, for r²SCAN+rVV10 unless another method is named. Our marks were set beforehand. A value's is in brackets, and changes between compositions or stresses have to be within 50% of their size, with 80% going the right way.", "The lattice constant a, against AlScN and GaScN films: 0.8% off on 13 values (mark 1%); the changes are 31% off; 9 of 9 go the right way. This met our marks.", "The ratio c/a, against AlScN, AlBN, GaScN and ZnMgO films: 0.9% off on 20 values (mark 1.5%); the changes are 33% off; 12 of 12 go the right way. This met our marks.", "The HSE06 gap, against AlScN, AlBN, AlYN and ZnMgO films: 12% off on 13 values (mark 10%); the changes are 39% off; 7 of 8 go the right way. This missed our marks.", "The dopant's share past which rock salt is lower than wurtzite, against where it first appears in films: 33% off on 4 values (mark 25%). This missed our marks. It's 49% against 35 to 40% in AlScN, 37% against 58% in ZnMgO, and 19% against 30% in AlCrN.", "Other dopants weren't checked, nor the effects of vacancies or strain.", "VASP's r²SCAN+rVV10 differs by 1% on 7 energies (of 339 meV per formula unit on average).", "In undoped crystals, on 33 energies (of 350 meV per formula unit on average), the differences from the RPA are 3% for r²SCAN+rVV10, 5% for r²SCAN, 9% for PBEsol, 6% for LDA and 4% for HSE06.", "A doped cell's stress-free phases are searched twice, the second time harder. So a lower form may remain.", "Another quasi-random arrangement of the dopants changed 36 energies between phases by 5% on average, and 27 meV per formula unit at most."], "energy_over_the_wurtzite_phase_meV_per_formula_unit": {"layered hexagonal (held flat)": {"r²SCAN+rVV10": 368.4, "r²SCAN": 358.9, "PBEsol": 346.7, "LDA": 365.7, "HSE06": 363.5, "methods_agree_on_the_sign": "yes"}}, "lowest_of_these": {"r²SCAN+rVV10": "wurtzite", "r²SCAN": "wurtzite", "PBEsol": "wurtzite", "LDA": "wurtzite", "HSE06": "wurtzite"}, "changes": {"from": "GaN with Y on 33.3% of the cation sites, as a (0001) film at 0% biaxial strain", "the layered hexagonal (held flat) phase's energy over the wurtzite phase's, in meV per formula unit": {"r²SCAN+rVV10": 40.2, "r²SCAN": 35.4, "PBEsol": 40.1, "LDA": 43.2, "HSE06": 36.7, "methods_agree_on_the_sign": "yes"}, "the wurtzite phase's gap, in eV": {"r²SCAN+rVV10": 0.03, "r²SCAN": 0.03, "PBEsol": 0.02, "LDA": 0.01, "HSE06": 0.06, "methods_agree_on_the_sign": "too close to tell"}, "the wurtzite phase's last filled and first empty levels, in eV": {"HSE06": [-0.03, 0.03]}}, "phases": {"wurtzite": {"search": "PET-MAD relaxed 17 starts, of which 17 kept this phase, and r²SCAN+rVV10 refined 1.", "r²SCAN+rVV10": {"a_A": 3.364, "c_A": 5.356, "c_over_a": 1.592, "mean_u": 0.3848, "least_and_most_buckling_of_a_column_A": [0.36, 0.77], "volume_per_cation_site_A3": 26.24, "by_element": {"Ga": {"coordination": 4.0, "bond_A": 1.967, "bader_charge_e": 1.62}, "Y": {"coordination": 4.0, "bond_A": 2.224, "bader_charge_e": 1.97}, "N": {"coordination": 3.6, "bond_A": 2.014, "bader_charge_e": -1.74}}, "mean_stress_in_the_plane_GPa": -2.3}, "r²SCAN": {"a_A": 3.371, "c_A": 5.371}, "PBEsol": {"a_A": 3.363, "c_A": 5.352}, "LDA": {"a_A": 3.333, "c_A": 5.304}, "gap_eV": {"r²SCAN+rVV10": 2.29, "r²SCAN": 2.3, "PBEsol": 1.87, "LDA": 2.01, "HSE06": 3.12}}, "layered hexagonal (held flat)": {"r²SCAN+rVV10": {"a_A": 3.364, "c_A": 5.344, "c_over_a": 1.589, "mean_u": 0.5, "least_and_most_buckling_of_a_column_A": [0.0, 0.0], "volume_per_cation_site_A3": 26.18, "by_element": {"Ga": {"coordination": 3.2, "bond_A": 1.878, "bader_charge_e": 1.61}, "Y": {"coordination": 4.1, "bond_A": 2.2, "bader_charge_e": 1.98}, "N": {"coordination": 2.8, "bond_A": 1.924, "bader_charge_e": -1.74}}, "mean_stress_in_the_plane_GPa": -14.2}, "r²SCAN": {"a_A": 3.371, "c_A": 5.423}, "PBEsol": {"a_A": 3.363, "c_A": 5.313}, "LDA": {"a_A": 3.333, "c_A": 5.244}, "gap_eV": {"r²SCAN+rVV10": 1.86, "r²SCAN": 1.82, "PBEsol": 1.47, "LDA": 1.62, "HSE06": 2.69}, "last_filled_and_first_empty_levels'_shifts_from_the_wurtzite_phase_eV": {"HSE06": [0.43, 0.0]}}}, "r²SCAN+rVV10_structure_of_the_wurtzite_phase": {"cell_A": [[10.091, 0.0, 0.0], [0.0, 11.652, 0.0], [0.0, 0.0, 10.712]], "fractional_positions": {"Ga": "0.9995 0.0149 0.9950; 0.1688 0.2411 0.9986; 0.9980 0.1571 0.2475; 0.9929 0.0110 0.5032; 0.1475 0.2566 0.5016; 0.9926 0.1715 0.7499; 0.1631 0.4129 0.7516; 0.9906 0.6710 0.2634; 0.1553 0.9282 0.2624; 0.9878 0.4945 0.5144; 0.9924 0.6703 0.7432; 0.1574 0.9200 0.7493; 0.3338 0.1696 0.2649; 0.5097 0.4056 0.2607; 0.5162 0.2486 0.4966; 0.3358 0.4952 0.0116; 0.5002 0.7462 0.9952; 0.5194 0.9208 0.2605; 0.5162 0.7490 0.5064; 0.5078 0.9097 0.7422; 0.8307 0.2454 0.9927; 0.6750 0.1583 0.2625; 0.6803 0.9953 0.5030; 0.8330 0.2480 0.5061; 0.6756 0.1618 0.7418; 0.8300 0.4121 0.7470; 0.6531 0.4991 0.9959; 0.8431 0.9209 0.2594; 0.6818 0.5020 0.5075; 0.8297 0.7511 0.5098; 0.6732 0.6689 0.7442; 0.8420 0.9244 0.7433", "Y": "0.1553 0.4055 0.2371; 0.9910 0.4920 0.9742; 0.1397 0.7606 0.0163; 0.1556 0.7554 0.4880; 0.3341 0.9945 0.0147; 0.5050 0.2583 0.0123; 0.3449 0.0020 0.4783; 0.3259 0.1609 0.7359; 0.5107 0.4158 0.7411; 0.3452 0.6731 0.2342; 0.3334 0.4908 0.4861; 0.3323 0.6722 0.7615; 0.6715 0.0013 0.9972; 0.8276 0.4091 0.2522; 0.8193 0.7567 0.9857; 0.6758 0.6706 0.2537", "N": "0.9995 0.0009 0.1847; 0.1671 0.2203 0.1829; 0.9915 0.1694 0.4351; 0.1356 0.4134 0.4426; 0.0003 0.0106 0.6864; 0.1407 0.2587 0.6842; 0.9996 0.1764 0.9357; 0.1851 0.4034 0.9466; 0.9895 0.5226 0.1804; 0.1521 0.7622 0.2316; 0.9726 0.6519 0.4466; 0.1455 0.9388 0.4389; 0.9970 0.4990 0.7056; 0.1478 0.7589 0.7004; 0.9888 0.6677 0.9203; 0.1513 0.9336 0.9319; 0.3415 0.0004 0.2341; 0.5069 0.2396 0.2210; 0.3289 0.1970 0.4499; 0.5318 0.4096 0.4453; 0.3337 0.9743 0.6896; 0.5185 0.2346 0.6775; 0.3294 0.1683 0.9425; 0.4906 0.4321 0.9430; 0.3491 0.4806 0.2041; 0.5174 0.7770 0.1727; 0.3544 0.6775 0.4460; 0.5343 0.9042 0.4396; 0.3163 0.4933 0.6919; 0.5200 0.7515 0.6858; 0.3284 0.6627 0.9830; 0.5019 0.8976 0.9226; 0.6780 0.0014 0.2080; 0.8348 0.2289 0.1787; 0.6759 0.1598 0.4454; 0.8331 0.4102 0.4606; 0.6733 0.9980 0.6889; 0.8329 0.2491 0.6889; 0.6758 0.1732 0.9223; 0.8012 0.4037 0.9323; 0.6495 0.4923 0.1787; 0.8529 0.7666 0.1927; 0.6742 0.6639 0.4586; 0.8415 0.9155 0.4462; 0.6909 0.5121 0.6865; 0.8336 0.7580 0.6950; 0.6442 0.6538 0.9281; 0.8535 0.9335 0.9230"}}, "run_times": ["one phase's search with PET-MAD, and its r²SCAN+rVV10 relaxations in our DFT code (96 atoms): 201 s on 4 vCPUs (AMD EPYC).", "one phase's search with PET-MAD, and its r²SCAN+rVV10 relaxations in our DFT code (96 atoms): 144 s on 8 vCPUs (AMD EPYC).", "one phase's r²SCAN+rVV10 relaxations in our DFT code as a clamped film, with starts and steps from PET-MAD (96 atoms): 1,297 s on 8 vCPUs (Intel Xeon).", "one route's r²SCAN+rVV10 relaxations and elastic bands in our DFT code, with starts and steps from PET-MAD (96 atoms): 1,272 s on 8 vCPUs (Intel Xeon).", "r²SCAN+rVV10 single points in our DFT code, with a search for lower electronic states and Bader charges (96 atoms): 1,064 s on 8 vCPUs (Intel Xeon).", "the phases, bands and saddle relaxed again in r²SCAN, in our DFT code, with steps from PET-MAD (96 atoms): 838 s on 8 vCPUs (Intel Xeon).", "r²SCAN single points in our DFT code, with a search for lower electronic states (96 atoms): 466 s on 8 vCPUs (Intel Xeon).", "the phases, bands and saddle relaxed again in PBEsol, in our DFT code, with steps from PET-MAD (96 atoms): 768 s on 8 vCPUs (Intel Xeon).", "PBEsol single points in our DFT code, with a search for lower electronic states (96 atoms): 149 s on 8 vCPUs (Intel Xeon).", "the phases, bands and saddle relaxed again in LDA, in our DFT code, with steps from PET-MAD (96 atoms): 747 s on 8 vCPUs (Intel Xeon).", "LDA single points in our DFT code, with a search for lower electronic states (96 atoms): 86 s on 8 vCPUs (Intel Xeon).", "HSE06 single points in our DFT code, with a search for lower electronic states (96 atoms): 3,045 s on 16 vCPUs (Intel Xeon)."]}